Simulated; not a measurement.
{"subject": "A step of wet etching: the Ge–Ge bond of Ge(GeH₃)(OH)₂–GeH₃, attacked in water by OH⁻, with 2 further water molecules", "context": "The cluster is a free molecule that stands for one site of germanium, with no lattice to hold it. The etchant is met in TMAH, KOH and ammonia baths. Clusters and etchants are crossed systematically, so this needn't be a workable etch, and one step's rate isn't a film's etch rate.", "cluster_smiles": "[OH][Ge:1]([OH])([GeH3])[GeH3:2]", "etchant_smiles": "[OH-:3]", "numbered_atoms": "1 is the centre, 2 leaves it, and 3 or an atom like it attacks. Protons on N, O, S and halogens are free to move, so the names are of the starting forms.", "total_charge": -1, "method": {"search": "A learned potential (OrbMol-v2), with a correction for the solvent that we fitted to DFT, searched at random for the complexes, intermediates and saddles, with protons passing directly or by way of the other molecules. It kept only paths on which the named etchant breaks the named bond, though a water may bind the centre too, and which leave the cluster's other bonds whole. So an attack by another of the molecules, on another bond or on a capping group may be faster. Most of that search ran on a quicker network that we taught to copy the potential, which then refined the lowest. All structures are closed shells, so no path by way of radicals, or of the solid's own electrons and holes, was searched.", "structures_and_vibrations": "B3LYP-D4 in PySCF, in a C-PCM continuum of water with SMD's radii (but at least 2 Å for metals), then converged the lowest candidates, followed each saddle downhill to both its ends by relaxations in short steps, and gave the vibrations, by differences of its forces. Its basis is def2-SVP on H to F, and def2-TZVP on heavier atoms without the main groups' f functions, with diffuse functions on N, chalcogens and halogens. Every structure, vibration and energy here is from DFT or beyond. ", "energies": "Final energies are single points by PySCF, in the def2-TZVPD basis with density fitting, in SMD's continuum of water at 25 °C, with SMD18's radii for Br and I and at least 2 Å for each metal. Elements past Kr have def2's scalar-relativistic core potentials, and there is no other relativity, no spin–orbit coupling and no counterpoise correction. The second continuum is C-PCM, with 1.2 times the van der Waals radii (1.32 Å for H, and at least 2.4 Å for metals) and no surface tensions. The values in a vacuum are on the same structures. There most ions with two or more negative charges don't bind their last electrons, which only the basis holds in. CCSD(T) is a composite estimate of its basis limit in a vacuum, with ωB97M-V's solvation energy added: Hartree–Fock in quadruple zeta, MP2's correlation extrapolated from triple and quadruple zeta (both by PySCF), and Psi4's DLPNO-CCSD(T) less its local MP2 in triple zeta, with its normal cut-offs, but for a tight one on pairs and looser ones on triples. The bases are jun-cc-pV(n+d)Z for H, B to F and Al to Cl, cc-pwCVnZ for the d block, and aug-cc-pwCVnZ less its highest diffuse shell for the heavier p block, with core potentials from Cu on. The d block's outer cores and the heavier p block's d shells are correlated, and other cores are frozen. On 14 small reactions of ours, the local approximation was 0.014 eV (0.6% of their mean size) from canonical CCSD(T) on average, and at most 0.04 eV (3%), and bound every complex a little too weakly.", "charges_and_bond_orders": "Charges, Wiberg's bond orders (both in intrinsic atomic orbitals) and frontier levels are ωB97M-V's in SMD. Atoms are numbered by their lines in that point's own structure, and angles are in degrees.", "free_energies": "A free energy adds to each method's energy the zero-point and thermal terms of a rigid rotor and harmonic oscillator, with Grimme's free-rotor entropy for soft modes, at 1 mol/L. Each state is the lowest arrangement that was found for it, with no symmetry number or entropy of conformers, so values are for one bond. Changes of conformer and of hydrogen bonds, the moves of protons away from an intermediate's centre or within the reactants' and products' complexes, and a metal's uptake of water are all taken to be fast.", "barriers_and_rates": "The barrier is the largest rise in free energy along the path, from the separate reactants, their complex, or any intermediate that is reached before that rise's top. B3LYP-D4, with estimated thermal terms, judges which minima off the path are so reached. But where such a minimum seemed deep enough to raise the barrier, and its way in lay within about 30 kJ/mol of that top, ωB97M-V at 25 °C settles it for all methods. Every method's barrier is along the path that is lowest by ωB97M-V, which needn't be its own lowest. Rates are Eyring's, with no tunnelling or recrossing. The continuum is that of pure water at 25 °C at every temperature, which is a rough stand-in for a hot or concentrated bath, and its own entropy is counted in the energy. Bringing molecules together costs a gas's entropy here, so a barrier from the separate reactants probably grows too fast with temperature, by roughly 15 kJ/mol in 100 K, and these rates give no reliable activation energy."}, "known_errors": "These calculations missed their check against measurements, in every method. On 31 measured rates of molecules in water, ωB97M-V's barriers are 13 kJ/mol (17%) off on average, which is over a hundredfold in rate. It orders 49 of 53 clearly different pairs of molecules' rates rightly, but its differences are about as far off as the measured ones are large. Against 19 etch rates of Si, Ge and their compounds, each taken as one site's barrier, it's 27 kJ/mol (30%) off, and orders only 16 of 21 clear pairs rightly, so it doesn't predict selectivities. Its 22 activation energies are 30 kJ/mol (51%) too low on average. No molecule tested an oxidation, fluoride's attack on Si, or any bond of Si or Ge but Si–O, and nothing tested HfO₂, ZrO₂, a low-k film or any III–V compound but AlN. For bonds of Ge, ωB97M-V rightly makes SiGe slower than Si in TMAH, but with a barrier 40 kJ/mol (46%) too high. That of Ge in H₂O₂ is 57 (83%) too high, which wrongly makes it slower than Si there, though it really etches far faster. Water's own path also runs in such a bath, so a barrier above water's doesn't mean that this etchant slows the step. In our own tests, three new searches in place of the one, with an earlier and less thorough way of following them up, moved 102 barriers by 4 kJ/mol (6%) on average, 13 of them by over 10, and by at most 26. Converging and vibrating the structures again in a triple-zeta basis on every atom moved 21 smaller cases' barriers by 1.2 kJ/mol (1.4%) on average, and by at most 4. The forces leave out the grid's response. Adding it, on a finer grid, moved 34 structures' free energies by 0.3 kJ/mol on average (0.4% of a typical barrier), and by at most 3.", "separate_reactants": {"about": "The zero of every level is the cluster alone at 1 mol/L, and the etchant together with its waters at 1 mol/L, each in the continuum.", "cluster": {"centre": "Ge2", "centre's_charge": 0.92, "centre's_neighbours": [{"atoms": "Ge2–Ge5", "group": "GeH₃, which leaves", "length_ang": 2.448, "bond_order": 0.93, "charge": 0.25}, {"atoms": "Ge2–O1", "group": "OH", "length_ang": 1.833, "bond_order": 0.74, "charge": -0.89, "hydrogen_bonds_accepted": 0, "angle_from_the_leaving_atom": 109}, {"atoms": "Ge2–O3", "group": "OH", "length_ang": 1.833, "bond_order": 0.74, "charge": -0.89, "hydrogen_bonds_accepted": 0, "angle_from_the_leaving_atom": 109}, {"atoms": "Ge2–Ge4", "group": "GeH₃", "length_ang": 2.439, "bond_order": 0.95, "charge": 0.28, "angle_from_the_leaving_atom": 123}], "highest_filled_eV": -9.224, "lowest_empty_eV": 0.907}, "etchant_with_its_waters": {"molecules": "OH⁻ + 2 H₂O", "highest_filled_eV": -9.597}}, "mechanism": "associative: the centre takes a new group, and the bond breaks afterwards", "lowest_path_found": [{"point": "the reactants' complex", "molecules": "Ge₃H₇O₂⁻ + 3 H₂O", "free_energy_at_25_C_kJ_per_mol": {"ωB97M-V": -1.8, "PBE0-D3(BJ)": -6.1, "r²SCAN-D4": -9.1, "LC-ωPBE-D3(BJ)": -1.8, "ωB97M-V in C-PCM": -9.6}, "energy_without_thermal_terms_by_ωB97M-V_kJ_per_mol": -54.0, "centre": "Ge2", "centre's_charge": 0.93, "centre's_neighbours": [{"atoms": "Ge2–Ge5", "group": "GeH₃, which leaves", "length_ang": 2.454, "bond_order": 0.91, "charge": 0.2}, {"atoms": "Ge2–O1", "group": "OH", "length_ang": 1.853, "bond_order": 0.69, "charge": -0.91, "hydrogen_bonds_accepted": 0, "angle_from_the_leaving_atom": 107}, {"atoms": "Ge2–O3", "group": "O", "length_ang": 1.765, "bond_order": 0.91, "charge": -0.97, "hydrogen_bonds_accepted": 3, "angle_from_the_leaving_atom": 110}, {"atoms": "Ge2–Ge4", "group": "GeH₃", "length_ang": 2.448, "bond_order": 0.92, "charge": 0.22, "angle_from_the_leaving_atom": 117}], "imaginary_modes_counted_as_real_per_cm": ["7i"]}, {"point": "saddle 1", "what": "Between the two ends of its descents, Ge2–O8 forms.", "unstable_mode_per_cm": "74i", "that_mode_mostly_changes": ["Ge2–O8"], "free_energy_at_25_C_kJ_per_mol": {"ωB97M-V": 26.5, "PBE0-D3(BJ)": 29.1, "r²SCAN-D4": 24.0, "LC-ωPBE-D3(BJ)": 30.3, "ωB97M-V in C-PCM": 15.9}, "energy_without_thermal_terms_by_ωB97M-V_kJ_per_mol": -35.0, "centre": "Ge2", "centre's_charge": 0.94, "centre's_neighbours": [{"atoms": "Ge2–Ge5", "group": "GeH₃, which leaves", "length_ang": 2.447, "bond_order": 0.92, "charge": 0.23}, {"atoms": "Ge2–O1", "group": "OH", "length_ang": 1.85, "bond_order": 0.7, "charge": -0.91, "hydrogen_bonds_accepted": 0, "angle_from_the_leaving_atom": 106}, {"atoms": "Ge2–O3", "group": "OH", "length_ang": 1.83, "bond_order": 0.71, "charge": -0.92, "hydrogen_bonds_accepted": 0, "angle_from_the_leaving_atom": 111}, {"atoms": "Ge2–Ge4", "group": "GeH₃", "length_ang": 2.437, "bond_order": 0.93, "charge": 0.25, "angle_from_the_leaving_atom": 122}, {"atoms": "Ge2–O8", "group": "OH", "length_ang": 2.752, "bond_order": 0.11, "charge": -0.94, "hydrogen_bonds_accepted": 3, "angle_from_the_leaving_atom": 82}]}, {"point": "intermediate 1", "what": "an adduct", "molecules": "Ge₃H₉O₃⁻ + 2 H₂O", "free_energy_at_25_C_kJ_per_mol": {"ωB97M-V": 17.9, "PBE0-D3(BJ)": 23.5, "r²SCAN-D4": 15.3, "LC-ωPBE-D3(BJ)": 26.9, "ωB97M-V in C-PCM": 0.7}, "energy_without_thermal_terms_by_ωB97M-V_kJ_per_mol": -48.7, "centre": "Ge2", "centre's_charge": 0.95, "centre's_neighbours": [{"atoms": "Ge2–Ge5", "group": "GeH₃, which leaves", "length_ang": 2.448, "bond_order": 0.92, "charge": 0.22}, {"atoms": "Ge2–O1", "group": "OH", "length_ang": 1.99, "bond_order": 0.51, "charge": -0.98, "hydrogen_bonds_accepted": 0, "angle_from_the_leaving_atom": 88}, {"atoms": "Ge2–O3", "group": "OH", "length_ang": 1.867, "bond_order": 0.66, "charge": -0.86, "hydrogen_bonds_accepted": 1, "angle_from_the_leaving_atom": 118}, {"atoms": "Ge2–Ge4", "group": "GeH₃", "length_ang": 2.45, "bond_order": 0.91, "charge": 0.21, "angle_from_the_leaving_atom": 126}, {"atoms": "Ge2–O7", "group": "OH", "length_ang": 2.015, "bond_order": 0.47, "charge": -0.91, "hydrogen_bonds_accepted": 1, "angle_from_the_leaving_atom": 90}]}, {"point": "saddle 2", "what": "Between the two ends of its descents, Ge2–Ge5 breaks.", "unstable_mode_per_cm": "69i", "that_mode_mostly_changes": ["Ge2–Ge5"], "free_energy_at_25_C_kJ_per_mol": {"ωB97M-V": 38.9, "PBE0-D3(BJ)": 45.3, "r²SCAN-D4": 40.8, "LC-ωPBE-D3(BJ)": 58.2, "ωB97M-V in C-PCM": 19.4}, "energy_without_thermal_terms_by_ωB97M-V_kJ_per_mol": -19.9, "centre": "Ge2", "centre's_charge": 1.29, "centre's_neighbours": [{"atoms": "Ge2–Ge5", "group": "GeH₃, which leaves", "length_ang": 3.375, "bond_order": 0.17, "charge": -0.38}, {"atoms": "Ge2–O1", "group": "OH", "length_ang": 1.832, "bond_order": 0.7, "charge": -0.86, "hydrogen_bonds_accepted": 1, "angle_from_the_leaving_atom": 175}, {"atoms": "Ge2–O3", "group": "OH", "length_ang": 1.813, "bond_order": 0.74, "charge": -0.88, "hydrogen_bonds_accepted": 0, "angle_from_the_leaving_atom": 80}, {"atoms": "Ge2–Ge4", "group": "GeH₃", "length_ang": 2.43, "bond_order": 0.91, "charge": 0.27, "angle_from_the_leaving_atom": 80}, {"atoms": "Ge2–O6", "group": "OH", "length_ang": 1.83, "bond_order": 0.69, "charge": -0.85, "hydrogen_bonds_accepted": 1, "angle_from_the_leaving_atom": 79}], "other_imaginary_modes_counted_as_real_per_cm": ["33i"]}, {"point": "intermediate 2", "what": "an intermediate with the bond broken and a new group on the centre", "molecules": "Ge₂H₆O₃ + GeH₃⁻ + 2 H₂O", "free_energy_at_25_C_kJ_per_mol": {"ωB97M-V": 37.6, "PBE0-D3(BJ)": 44.6, "r²SCAN-D4": 37.0, "LC-ωPBE-D3(BJ)": 61.5, "ωB97M-V in C-PCM": 20.4}, "energy_without_thermal_terms_by_ωB97M-V_kJ_per_mol": -27.4, "centre": "Ge2", "centre's_charge": 1.34, "centre's_neighbours": [{"atoms": "Ge2–Ge5", "group": "GeH₃, which leaves", "length_ang": 4.116, "bond_order": 0, "charge": -0.39}, {"atoms": "Ge2–O1", "group": "OH", "length_ang": 1.789, "bond_order": 0.81, "charge": -0.9, "hydrogen_bonds_accepted": 0, "angle_from_the_leaving_atom": 163}, {"atoms": "Ge2–O3", "group": "OH", "length_ang": 1.824, "bond_order": 0.7, "charge": -0.85, "hydrogen_bonds_accepted": 1, "angle_from_the_leaving_atom": 66}, {"atoms": "Ge2–Ge4", "group": "GeH₃", "length_ang": 2.436, "bond_order": 0.91, "charge": 0.27, "angle_from_the_leaving_atom": 86}, {"atoms": "Ge2–O7", "group": "OH", "length_ang": 1.81, "bond_order": 0.73, "charge": -0.89, "hydrogen_bonds_accepted": 0, "angle_from_the_leaving_atom": 68}]}, {"point": "saddle 3", "what": "Between the two ends of its descents, H10 moves from O3 to Ge5.", "unstable_mode_per_cm": "1384i", "that_mode_mostly_changes": ["O3–H10", "Ge5–H10"], "free_energy_at_25_C_kJ_per_mol": {"ωB97M-V": 60.2, "PBE0-D3(BJ)": 57.2, "r²SCAN-D4": 42.7, "LC-ωPBE-D3(BJ)": 68.6, "ωB97M-V in C-PCM": 41.3}, "energy_without_thermal_terms_by_ωB97M-V_kJ_per_mol": 15.0, "centre": "Ge2", "centre's_charge": 1.34, "centre's_neighbours": [{"atoms": "Ge2–Ge5", "group": "GeH₄, which leaves", "length_ang": 4.135, "bond_order": 0, "charge": -0.07}, {"atoms": "Ge2–O1", "group": "OH", "length_ang": 1.82, "bond_order": 0.72, "charge": -0.9, "hydrogen_bonds_accepted": 0, "angle_from_the_leaving_atom": 109}, {"atoms": "Ge2–O3", "group": "O", "length_ang": 1.763, "bond_order": 0.87, "charge": -0.97, "hydrogen_bonds_accepted": 2, "angle_from_the_leaving_atom": 43}, {"atoms": "Ge2–Ge4", "group": "GeH₃", "length_ang": 2.438, "bond_order": 0.89, "charge": 0.2, "angle_from_the_leaving_atom": 75}, {"atoms": "Ge2–O6", "group": "OH", "length_ang": 1.816, "bond_order": 0.72, "charge": -0.92, "hydrogen_bonds_accepted": 0, "angle_from_the_leaving_atom": 143}], "other_changing_bonds": [{"atoms": "O3–H10", "length_ang": 1.318, "bond_order": 0.33}, {"atoms": "Ge5–H10", "length_ang": 1.786, "bond_order": 0.62}], "other_imaginary_modes_counted_as_real_per_cm": ["7i"]}, {"point": "the products' complex", "molecules": "Ge₂H₅O₃⁻ + GeH₄ + 2 H₂O", "free_energy_at_25_C_kJ_per_mol": {"ωB97M-V": -12.3, "PBE0-D3(BJ)": -1.2, "r²SCAN-D4": -13.4, "LC-ωPBE-D3(BJ)": -9.5, "ωB97M-V in C-PCM": -12.6}, "energy_without_thermal_terms_by_ωB97M-V_kJ_per_mol": -59.1, "centre": "Ge2", "centre's_charge": 1.33, "centre's_neighbours": [{"atoms": "Ge2–Ge5", "group": "GeH₄, which leaves", "length_ang": 4.321, "bond_order": 0, "charge": 0.38}, {"atoms": "Ge2–O1", "group": "O", "length_ang": 1.733, "bond_order": 1.0, "charge": -1.03, "hydrogen_bonds_accepted": 2}, {"atoms": "Ge2–O3", "group": "OH", "length_ang": 1.829, "bond_order": 0.69, "charge": -0.91, "hydrogen_bonds_accepted": 0}, {"atoms": "Ge2–Ge4", "group": "GeH₃", "length_ang": 2.444, "bond_order": 0.88, "charge": 0.2}, {"atoms": "Ge2–O7", "group": "OH", "length_ang": 1.836, "bond_order": 0.67, "charge": -0.91, "hydrogen_bonds_accepted": 0}]}], "barrier": {"at_25_C_kJ_per_mol": {"ωB97M-V": 62.0, "PBE0-D3(BJ)": 63.2, "r²SCAN-D4": 51.8, "LC-ωPBE-D3(BJ)": 70.4, "ωB97M-V in C-PCM": 50.8}, "range_over_the_methods_kJ_per_mol": 19.6, "that_range_as_percent_of_ωB97M-V's_barrier": 32, "by_ωB97M-V_it_runs": "from the reactants' complex to saddle 3", "its_parts_by_ωB97M-V_kJ_per_mol": {"energy_in_a_vacuum": 41.0, "the_continuum": 28.0, "zero_point_energy": -11.8, "thermal_enthalpy": -4.0, "minus_T_times_entropy": 8.8}, "the_same_rise_by_the_structures'_B3LYP-D4_kJ_per_mol": 74.4}, "rates": [{"celsius": 25, "barrier_by_ωB97M-V_kJ_per_mol": 62.0, "log10_of_the_rate_per_second_with_1_mol_per_L_of_etchant": {"ωB97M-V": 1.9, "PBE0-D3(BJ)": 1.7, "r²SCAN-D4": 3.7, "LC-ωPBE-D3(BJ)": 0.5, "ωB97M-V in C-PCM": 3.9}, "log10_of_the_dilute_rate_constant_from_the_separate_reactants_by_ωB97M-V_L_per_mol_s": 2.2}, {"celsius": 80, "barrier_by_ωB97M-V_kJ_per_mol": 69.5, "log10_of_the_rate_per_second_with_1_mol_per_L_of_etchant": {"ωB97M-V": 2.6, "PBE0-D3(BJ)": 3.0, "r²SCAN-D4": 5.0, "LC-ωPBE-D3(BJ)": 1.3, "ωB97M-V in C-PCM": 5.2}}], "net_reaction": {"about": "That bond's reaction with the neutral reagent, between separate molecules in the continuum with no explicit water, each at 1 mol/L but for water, which is pure. Against eight measured equilibria, ωB97M-V's net reactions are 28 kJ/mol (109%) too favourable for the four in which HF replaces a borate's OH, and 6 (47%) off on average for the rest.", "smiles": "O + [OH][Ge]([OH])([GeH3])[GeH3] >> [GeH4] + [OH][Ge]([OH])([OH])[GeH3]", "free_energy_at_25_C_kJ_per_mol": {"ωB97M-V": -26.6, "PBE0-D3(BJ)": -15.2, "r²SCAN-D4": -27.3, "LC-ωPBE-D3(BJ)": -22.6, "CCSD(T)": -22.3, "ωB97M-V in C-PCM": -28.3}, "energy_without_thermal_terms_by_ωB97M-V_kJ_per_mol": -6.7}, "starts_in_the_search": 8980, "series": ["Ge–GeH₃, with OH or GeH₃ on the centre, in which what changes is the number of GeH₃ groups on the centre", "Ge(GeH₃)–GeH₃, with H or OH on the centre, in which what changes is the number of OH groups on the centre", "Ge(GeH₃)–GeH₃, with OH or F on the centre, in which what changes is the number of F groups on the centre", "M(OH)₂ with two M′H₃ groups, one of which leaves, in which what changes is the elements M and M′", "Ge(GeH₃)(OH)₂–GeH₃ with each etchant"], "structures_ang": {"the separate cluster": ["O -1.349 -1.132 1.211", "Ge -0.415 0.057 0.174", "O -1.645 1.314 -0.341", "Ge 1.050 1.229 1.732", "Ge 0.430 -1.097 -1.813", "H -1.805 -1.797 0.670", "H -2.152 1.022 -1.116", "H 0.211 1.858 2.860", "H 2.054 0.228 2.332", "H 1.812 2.332 0.977", "H 1.154 -0.086 -2.721", "H 1.410 -2.206 -1.389", "H -0.755 -1.722 -2.577"], "the reactants' complex": ["O 2.336 -0.533 0.598", "Ge 0.774 0.256 -0.008", "O -0.580 -0.668 0.647", "Ge 0.906 2.496 0.970", "Ge 0.787 0.106 -2.457", "O -1.429 0.225 2.969", "O -0.317 -3.269 0.340", "O -2.690 -0.611 -0.956", "H 2.444 -1.418 0.215", "H -1.092 -0.116 2.079", "H 0.938 2.414 2.512", "H 2.170 3.244 0.495", "H -0.328 3.325 0.558", "H 0.945 -1.364 -2.905", "H -0.541 0.642 -3.037", "H 1.943 0.924 -3.073", "H -0.806 0.926 3.209", "H -0.414 -2.271 0.450", "H -0.799 -3.472 -0.475", "H -1.884 -0.618 -0.351", "H -2.363 -0.219 -1.779"], "saddle 1": ["O -0.640 1.734 2.700", "Ge -0.440 0.827 1.099", "O -2.024 -0.089 1.086", "Ge -0.377 2.629 -0.541", "Ge 1.449 -0.698 1.411", "O 1.648 -0.646 -2.328", "O -1.108 -3.157 -0.928", "O -0.720 -0.595 -1.240", "H -0.540 1.136 3.458", "H -0.521 -3.369 -0.187", "H 0.851 2.465 -1.454", "H -1.653 2.588 -1.405", "H -0.294 4.008 0.152", "H 1.099 -2.122 0.941", "H 2.678 -0.202 0.622", "H 1.825 -0.750 2.908", "H 0.727 -0.612 -1.892", "H 2.249 -0.291 -1.659", "H -1.950 -0.546 0.218", "H -0.976 -2.160 -1.073", "H -1.282 -0.150 -1.890"], "intermediate 1": ["O -0.482 1.158 -2.274", "Ge -0.380 0.615 -0.362", "O -1.467 -0.851 -0.754", "Ge -1.542 2.599 0.484", "Ge 2.039 0.378 -0.646", "O 1.221 -2.306 1.837", "O -0.235 -0.136 1.502", "O -0.060 -3.226 -0.489", "H -1.342 1.558 -2.474", "H -1.113 -0.253 1.898", "H -2.562 2.222 1.585", "H -2.304 3.366 -0.623", "H -0.536 3.588 1.119", "H 2.355 -0.776 -1.626", "H 2.791 0.089 0.672", "H 2.646 1.664 -1.253", "H 2.131 -2.024 1.662", "H -1.715 -0.776 -1.689", "H 0.673 -1.465 1.737", "H 0.468 -3.022 0.313", "H -0.585 -2.401 -0.622"], "saddle 2": ["O 0.074 -2.203 1.239", "Ge 0.120 -1.052 -0.186", "O 0.266 -2.283 -1.509", "Ge 1.917 0.496 0.344", "Ge -0.045 0.962 -2.888", "O -1.607 -0.455 -0.085", "O -0.240 -0.612 3.531", "O -1.679 1.325 2.043", "H -0.632 -2.863 1.159", "H 0.284 -1.818 -2.363", "H 2.649 0.032 1.618", "H 2.882 0.531 -0.850", "H 1.272 1.872 0.560", "H 0.704 0.443 -4.201", "H 0.734 2.352 -2.808", "H -1.317 1.541 -3.663", "H -1.761 0.092 -0.878", "H -0.734 0.124 3.108", "H -0.106 -1.243 2.790", "H -1.712 0.728 1.257", "H -1.069 2.032 1.782"], "intermediate 2": ["O 0.721 0.358 2.194", "Ge 0.433 -0.527 0.667", "O 0.905 0.664 -0.631", "Ge 1.688 -2.616 0.650", "Ge -0.847 -1.587 -3.099", "O -0.793 2.654 2.294", "O -1.370 -0.652 0.573", "O -0.308 3.095 -0.358", "H 0.129 2.219 -0.513", "H 0.630 0.320 -1.511", "H 2.469 -2.712 1.973", "H 2.654 -2.593 -0.542", "H 0.694 -3.779 0.530", "H -1.983 -1.111 -2.049", "H 0.050 -2.238 -1.932", "H -0.062 -0.174 -2.999", "H 0.163 1.175 2.265", "H -1.726 2.425 2.419", "H -1.635 -0.887 -0.342", "H -0.712 2.880 1.332", "H -1.098 3.083 -0.920"], "saddle 3": ["O -0.420 -2.985 -1.224", "Ge -0.152 -1.557 -0.129", "O -1.414 -0.408 -0.567", "Ge 2.124 -0.684 -0.215", "Ge -0.405 1.916 -2.357", "O -0.535 -2.263 1.500", "O -1.854 1.268 1.465", "O -0.227 -0.066 3.211", "H 0.275 -3.653 -1.124", "H -0.982 0.556 -1.355", "H 2.234 0.488 0.776", "H 3.126 -1.785 0.177", "H 2.429 -0.186 -1.638", "H -1.464 2.923 -2.941", "H 0.591 2.917 -1.664", "H 0.405 1.563 -3.658", "H -0.407 -1.570 2.190", "H -1.718 0.648 0.688", "H -1.504 2.120 1.164", "H 0.679 0.253 3.083", "H -0.782 0.504 2.618"], "the products' complex": ["O 0.911 0.865 1.011", "Ge 1.562 -0.481 0.137", "O 3.246 -0.762 0.793", "Ge 1.616 -0.327 -2.302", "Ge -2.748 -0.225 -0.017", "O -0.516 0.424 3.169", "O 0.770 -2.048 0.673", "O -0.164 2.747 -0.471", "H -1.757 -0.346 -1.184", "H 3.737 -1.407 0.259", "H 0.188 -0.375 -2.871", "H 2.428 -1.506 -2.872", "H 2.286 0.995 -2.719", "H -2.751 1.219 0.512", "H -2.326 -1.185 1.111", "H -4.163 -0.598 -0.497", "H -1.300 -0.056 2.864", "H 0.031 0.567 2.332", "H -0.186 -2.029 0.508", "H 0.240 2.010 0.092", "H -1.103 2.517 -0.529"]}, "run_times": ["search by a learned potential (OrbMol-v2) plus a model of solvation, 4 runs (8 to 21 atoms): 85 to 1,237 s each on 16 vCPUs (AMD EPYC, Intel Xeon).", "convergence of saddles, with the descents to their ends, by B3LYP-D4 in C-PCM water, in PySCF, 3 runs (21 atoms): 760 to 1,070 s each on 8 vCPUs (AMD EPYC).", "relaxation of the lowest candidates by B3LYP-D4 in C-PCM water, in PySCF, 4 runs (21 atoms): 323 to 609 s each on 8 vCPUs (AMD EPYC).", "vibrations by B3LYP-D4 in C-PCM water, in PySCF, 8 runs (13 to 21 atoms): 180 to 903 s each on 16 vCPUs (AMD EPYC, Intel Xeon).", "relaxation of the lowest candidates by B3LYP-D4 in C-PCM water, in PySCF, 5 runs (3 to 13 atoms): 17 to 264 s each on 4 vCPUs (AMD EPYC).", "vibrations by B3LYP-D4 in C-PCM water, in PySCF, 4 runs (3 to 11 atoms): 7 to 210 s each on 4 vCPUs (AMD EPYC).", "search by a learned potential (OrbMol-v2) plus a model of solvation, 2 runs (3 to 5 atoms): 10 to 15 s each on 4 vCPUs (AMD EPYC).", "def2-TZVPD single points in PySCF, in four functionals in SMD water, and in ωB97M-V also in C-PCM and a vacuum, 12 runs (3 to 21 atoms): 18 to 681 s each on 4 vCPUs (AMD EPYC, Intel Xeon)."]}